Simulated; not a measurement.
{"formula": "Sc6Zr2O", "space_group": "C2/m", "property": "magnetic ground state among collinear orders", "method": {"name": "r²SCAN", "program": "dft", "known_error": "On metals with no moment on V to Ni or in an f shell in our tests, it told rightly whether a magnet has a net moment or is an antiferromagnet in 4 of 7, gave moments to 7 of 18 that have no magnetic order, and made weak magnets' moments several times too large. Its competing phases and elements may have used one too. Put on one zero, their energies agreed within 0.13 meV per atom in nine of ten, but about one magnetic run in fifty ended in another state."}, "notes": ["The moments are spins alone, and a site's is that within a sphere whose radius is about 0.4 of its atom's shortest bond.", "A label such as Sc1 counts that element's sites, in the structure's order."], "caution": "Some of these results are doubtful; see the notes after them.", "values": {"magnetic_order": "antiferromagnetic", "kind_of_order_is_decided_in_this_method": true, "net_moment_μB_per_formula_unit": 0.0, "site_moments_μB": {"Sc1": [0.14, -0.14], "Sc2": [0.05, -0.05], "Sc3": [0.12, -0.12], "Zr": [0.16, -0.16]}, "list_of_orders": [{"order": "the ground state's order (spins opposed in none of the Zr–Zr pairs at 3.21 Å, none at 3.43 Å, all of the Sc1–Sc1 pairs at 3.58 Å, none at 4.69 Å and all of the Zr–Zr pairs at 4.82 Å)", "energy_meV_per_magnetic_atom": -6.6}, {"order": "spins opposed in none of the Zr–Zr pairs at 3.21 Å, none at 3.43 Å, none of the Sc1–Sc1 pairs at 3.58 Å, all at 4.69 Å and all of the Zr–Zr pairs at 4.82 Å", "energy_meV_per_magnetic_atom": -4.1}, {"order": "spins opposed in none of the Sc1–Sc1 pairs at 3.58 Å and all at 4.69 Å (0.1 μB on Zr)", "energy_meV_per_magnetic_atom": -2.5}, {"order": "parallel spins (0.1 μB on Zr)", "energy_meV_per_magnetic_atom": 0}]}, "structure": {"cell": {"a": 11.775, "b": 3.207, "c": 10.168, "beta": 90.94}, "sites": [["Sc", "4i", 0.1676, 0, 0.1257], ["Sc", "4i", 0.4378, 0, 0.6221], ["Sc", "4i", 0.4341, 0, 0.1256], ["Zr", "4i", 0.1765, 0, 0.6227], ["O", "2a", 0, 0, 0]], "relaxed_in": "r²SCAN", "starting_structure": "a calculated one from the Alexandria database"}, "ground_state": {"method": "r²SCAN", "program": "dft", "energy_above_hull_meV_per_atom": 59}, "notes_on_the_results": {"notes": ["By their coarse meshes of k-points, the list's energies can be several meV off.", "Spins are parallel out to 3.01 Å, and opposed in all of the Sc1–Sc3 pairs at 3.14 Å and in none at 3.18 Å. The pairs that O bridges at over 140° are Sc–O–Sc at 4.40 Å (180°) and 4.67 Å (180°), all parallel. DFT often gives a metal weak moments that the real one lacks, so this one's may not be real.", "This is the lowest state found from 13 collinear starts. The list's distances and energies, per magnetic atom, are from rougher runs with fewer k-points, on the structure relaxed from parallel spins. With the two compared states relaxed and with the full k-points, this state lies 5.8 meV per magnetic atom below parallel spins. The list leaves out further states, from −2.2 up. The atoms that count as magnetic here are 2/3 of the Sc and all of the Zr."]}}